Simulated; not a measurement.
{"formula": "Al2GeS", "space_group": "I-42d", "property": "vacancy", "of": {"defect": "Al vacancy", "charge": 0}, "method": {"name": "r²SCAN supercell, relaxed in a fixed cell", "program": "dft", "known_error": "In 25 pure metals the vacancy's energy was 0.3 eV from the measured one on average and up to 1.1 eV off, and five vacancies other than O's in compounds with a gap were 0.2 to 1.1 eV too low; no alloy or metallic compound was checked, and of magnetic compounds only two oxides, whose O vacancies were 0.3 and 0.9 eV too high."}, "notes": ["It is in a supercell of 64 atoms that repeats every 11.1 Å.", "This functional tends to spread holes that may really be localised, with a distortion and a deep level, and no starting structure was made to localise a single one.", "Only the neutral defect was calculated, though in a crystal with a gap a charged one may cost less.", "The remaining notes are on the crystal's structure and ground state.", "The gap in r²SCAN is typically 20 to 30% too narrow, by our tests."], "caution": "Some of these results are doubtful; see the notes after them.", "structure": {"cell": {"a": 5.563, "c": 11.317}, "sites": [["Al", "8d", 0.2485, 0.25, 0.125], ["Ge", "4a", 0, 0, 0], ["S", "4b", 0, 0, 0.5]], "relaxed_in": "r²SCAN", "starting_structure": "a calculated one from the Alexandria database"}, "values": {"formation_energy_with_its_atom_put_in_its_element_eV": 2.34, "the_same_with_no_atom_moved_eV": 3.08, "element_as": "fcc Al (space group Fm-3m)", "change_of_net_moment_muB": null}, "ground_state": {"method": "r²SCAN", "program": "dft", "energy_above_hull_meV_per_atom": 41, "magnetic_order": "none"}, "notes_on_the_results": {"notes": ["Relaxing moves the nearest atoms: 2 Ge by 0.46 Å inwards; 2 S by 0.11 Å outwards. The only distance that shortens by 0.4 Å or more, to under 3.6 Å, is Ge–Ge, from 3.97 to 2.69 Å.", "It has no moment in this cell, where both spins share an odd number of electrons equally, though a lone vacancy would have at least one unpaired. The crystal's gap in r²SCAN is 1.49 eV, and the vacancy leaves 1.0 holes in the valence band or near it. Further empty levels lie down to about 0.1 eV under the conduction band.", "A learned potential (PET-OMat) gave DFT its first guess, and found no other low minimum by pushing the atoms around this vacancy. From the undistorted crystal, DFT reached the same energy. A further starting structure for DFT had a new bond between two of the vacancy's anions. That gave no clearly lower form.", "The crystal lies above a mixture that has elemental Al, so Al's chemical potential in it may be above the element's, which would raise the energy by as much."]}, "run_times": {"this_property": ["The learned potential PET-OMat, relaxations of a supercell with a vacancy (63 atoms, 1 defect position): 28 s on 16 vCPUs (AMD EPYC).", "r²SCAN relaxation in a fixed cell, 4 runs (9 k-points): from 29 s (63 atoms, 5 steps) to 79 s (63 atoms, 11 steps) on 16 vCPUs, summing to 3.2 min.", "r²SCAN single point, 8 runs (63 atoms): from 21 s (9 k-points) to 77 s (9 k-points, spin-polarised) on 16 vCPUs (Intel Xeon), summing to 6.0 min.", "r²SCAN single point, 2 runs (8 atoms): 6 s (72 k-points) and 8 s (128 k-points) on 4 vCPUs (AMD EPYC).", "Together these used 2.6 vCPU-hours.", "Its runs, timed or not, include those on the perfect crystal, but not any shared ones behind its element's energy."]}}